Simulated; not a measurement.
{"formula": "Sr3AgSn3", "space_group": "C2/m", "property": "plasma frequency and Fermi velocity", "method": {"name": "r²SCAN", "program": "The DFT code and BoltzTraP2 26.3.1", "known_error": "In our tests on 28 metals, its plasma frequencies missed the measured ones by 13% in the median and were mostly too high, most of all in the magnets Fe and FeSn, at 1.7 and 2.6 times the measured."}, "notes": ["BoltzTraP2 interpolated the bands from 2881 irreducible k-points. The sums over the Fermi surface are at 300 K, without spin–orbit coupling. The plasma frequency is Drude's, unscreened. All electrons are taken to have one mean free path λ, which isn't calculated. Correlations that make electrons heavier are left out."], "structure": {"cell": {"a": 11.876, "b": 4.959, "c": 16.079, "beta": 110.45}, "sites": [["Sr", "4i", 0.047, 0, 0.3865], ["Sr", "4i", 0.0977, 0, 0.9201], ["Sr", "4i", 0.2453, 0, 0.2305], ["Ag", "4i", 0.249, 0, 0.6073], ["Sn", "4i", 0.3697, 0, 0.4564], ["Sn", "4i", 0.3877, 0, 0.9239], ["Sn", "4i", 0.4611, 0, 0.7663]], "relaxed_in": "r²SCAN", "starting_structure": "a calculated one from the Alexandria database"}, "values": {"plasma_frequency_eV": 2.26, "rms_fermi_velocity_1e5_m_per_s": 4.87, "resistivity_times_mean_free_path_1e-16_ohm_m2": 49.2, "lowest_plasma_frequency_eV": 1.22, "highest_plasma_frequency_eV": 3.11, "resistivity_times_mean_free_path_along_best_axis_1e-16_ohm_m2": 28.6, "resistivity_times_mean_free_path_along_worst_axis_1e-16_ohm_m2": 152}, "ground_state": {"method": "r²SCAN", "program": "dft", "energy_above_hull_meV_per_atom": 3, "magnetic_order": "none"}, "notes_on_the_results": {"notes": ["The plasma frequency is 3.11 eV along b, 2.05 at 3° from a and 1.22 at 3° from the normal to the ab plane, with a root mean square of 2.26. On their own k-mesh, these sums have 0.26 states per eV and atom at the Fermi level.", "The resistivity times λ is 28.6 × 10⁻¹⁶ Ω m² along b, 51.7 at 3° from a and 152 at 3° from the normal to the ab plane, with a harmonic mean of 49.2."]}, "run_times": {"this_property": ["r²SCAN single point with band energies, 10 runs (14 atoms, 120 k-points): from 17 s (bands at 61 k-points) to 2.1 min (bands at 1,440 k-points) on 16 vCPUs (AMD EPYC), summing to 11 min.", "BoltzTraP2, band interpolation and Boltzmann transport, 5 runs (14 atoms): from 2 s (5 bands, 61 irreducible k-points) to 34 s (6 bands, 2,881 irreducible k-points) on 4 vCPUs (Intel Xeon), summing to 45 s.", "Together these used 2.9 vCPU-hours."]}}